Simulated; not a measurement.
{"formula": "FePO4", "space_group": "P6_422", "property": "refractive index and optical absorption", "method": {"name": "r²SCAN+U by independent particles, moved to HSE06's gap, without excitons, local fields, phonons or spin–orbit coupling", "program": "dft", "known_error": "We have no test on magnets, and in our tests on 54 other crystals with direct gaps over 1.2 eV, it missed the refractive index measured below the gap by 3% on average."}, "notes": ["In a magnet one shift for all transitions is crude, and those within an ion's own shell, which colour many such crystals, are missing.", "The onsets share the error of HSE06's gap. In our tests on 44 magnetic insulators of 3d metals, HSE06 missed the measured gap, mostly an edge of absorption, by 0.7 eV on average, and was usually too wide.", "The remaining notes are on the crystal's structure and ground state.", "A real form can lie above another if it is made at high pressure or temperature. DFT can also misrank two forms, as r²SCAN puts rutile above anatase, and hcp Co above bcc.", "In our tests on oxides, the gap in r²SCAN with a U missed measured ones by 0.5 eV on average, and was about as often too wide as too narrow.", "r²SCAN+U can choose the wrong magnetic order, or give one to a crystal that really has none."], "caution": "The crystal's structure or ground state is in some doubt; see the notes after the results.", "structure": {"cell": {"a": 5.327, "c": 11.759}, "sites": [["Fe", "3c", 0.5, 0, 0], ["P", "3d", 0.5, 0, 0.5], ["O", "12k", 0.1867, 0.4225, 0.7589]], "relaxed_in": "r²SCAN+U (U = 2.5 eV on Fe)", "starting_structure": "a calculated one from the Materials Project"}, "values": {"refractive_index_at_long_wavelengths": 1.64, "electronic_permittivity": 2.7, "refractive_index_at_589_nm": 1.69, "refractive_index_at_589_nm_by_polarisation": {"across c": 1.68, "along c": 1.7}, "birefringence_at_long_wavelengths": 0.014, "birefringence_at_589_nm": 0.016, "abbe_number": 19, "onset_of_direct_absorption_at_1_per_μm_eV": 4.18, "onset_above_band_gap_eV": 0.03, "onset_of_direct_absorption_at_10_per_μm_eV": 4.32, "direct_absorption_at_589_nm_per_μm": 0, "efficiency_of_an_ideal_solar_cell_0.5_μm_thick_by_direct_absorption_percent": 0.0}, "measured": ["Measured on FePO4 (phase not stated): refractive index 1.75 (at 589 nm, middle principal value).", "Measured on FePO4 (phase not stated): refractive index 1.77 (at 589 nm, greatest principal value).", "Measured on FePO4 (heterosite, Pnma): refractive index 1.86 (at 589 nm, least principal value, natural mineral, may contain Mn).", "Measured on FePO4 (heterosite, Pnma): refractive index 1.91 (at 589 nm, greatest principal value, natural mineral, may contain Mn)."], "ground_state": {"method": "r²SCAN+U", "program": "dft", "energy_above_hull_meV_per_atom": 39, "magnetic_order": "antiferromagnetic"}, "notes_on_the_results": {"notes": ["Every transition is moved up by 1.14 eV, which makes the least direct gap 4.15 eV, as in HSE06. That is also its band gap.", "The transition across r²SCAN+U's least direct gap is weak: its Kane energy 2|p|²/m is 0.30 eV, as a mean over polarisations (0.45 across c and 0.00 along c). That is summed over the 3 transitions within about 0.03 eV of the lowest. The first transition at that point whose mean Kane energy is 1 eV or more lies 1.11 eV higher.", "Some polarisation reaches 1 per μm at 4.16 eV, and at 4.29 eV all of them do, a spread of 0.13 eV. By axis, it is first reached at 4.16 eV across c and 4.29 eV along c.", "Up to 11 eV, the mean ε₂, smoothed, has peaks of 2.8 at 4.6 eV, 3.4 at 5.2 eV and 1.5 at 6.6 eV.", "The remaining notes are on the crystal's structure and ground state.", "The crystal lies 39 meV per atom above another structure of this formula, one from the Materials Project in space group P-1.", "Another structure of this formula, a measured one (COD 1518115) in space group P3_121, lies 23 meV per atom below the crystal."]}, "run_times": {"this_property": ["HSE06 single point with band energies (36 atoms, 16 k-points, bands at 4 k-points, spin-polarised): 2.5 min on 16 vCPUs (AMD EPYC).", "r²SCAN+U single point with independent-particle optics, 2 runs (36 atoms, 98 k-points, spin-polarised): 51 s (1 k-point for the optics, 89 empty bands) and 29 min (148 empty bands) on 16 vCPUs (AMD EPYC).", "Together these used 8.5 vCPU-hours."]}}